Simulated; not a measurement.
{"molecule": "FeH2(CO)4", "what": "The cross section and rate for the ionisation of tetracarbonyldihydridoiron by electrons, with its polarisability, in the gas", "formula": "C4H2FeO4", "ligands": {"CO": "carbonyl"}, "about": "Each species is calculated as one molecule in vacuum, in its lowest form found. Molecules are chosen to fill series, and some have never been made.", "series": ["The ions of Fe(CO)4X2, in the gas", "The ions of FeHₙ(CO)4, in the gas", "The ions of FeH2(CO)ₙ, in the gas"], "method": {"structure": "The lowest form found of the neutral, a singlet, from starts that the learned potential OrbMol-v2 proposed. It was relaxed in ωB97X-D3(BJ), in PySCF.", "cross_section": "The binary-encounter-Bethe (BEB) model of Kim and Rudd (Phys. Rev. A 50, 3954), a formula with no fitted constant, on the binding and kinetic energies of Hartree–Fock orbitals from PySCF 2.15.1. Those are in def2-TZVP. The level with the largest share (93%) of the orbital that ωB97X-D3(BJ)'s ion lacks is moved to ωB97M-V's vertical ionisation energy, as is any that lies above that, and the others keep Hartree–Fock's energies, which are often too deep. The rates depend strongly on those levels, so they're rougher than the peak. It's the total over all the ions that a collision gives, but leaves out excitation followed by autoionisation. Orbitals of like energies are listed together. Atoms beyond Ne have that basis uncontracted, and SBKJC core potentials, after Huo and Kim (Chem. Phys. Lett. 319, 576). Ionisation from those cores is left out.", "on_G₀W₀'s_levels": "The same sum, on ωB97X-D3(BJ)'s orbitals in that basis, with their binding energies from PySCF's G₀W₀ (density-fitted, by analytic continuation), and with no level moved. Each estimates a band of the photoelectron spectrum, without spin–orbit coupling, though beyond about 20 eV a real band often breaks up into satellites. Levels that DFT puts deeper than 40 eV only keep DFT's energies, and are marked so. A level's make-up is Löwdin's, in the free atoms' orbitals.", "dipole_and_polarisability": "ωB97M-V without its VV10 term, in PySCF, with all electrons in x2c-TZVPPall and diffuse functions. The polarisability is the electronic part alone, from the dipole in small static fields."}, "checks_against_measurements": ["On 1 measured peak cross section of a transition metal's compound, BEB on Hartree–Fock's levels is off by 0.30 Å² (2.0%), but that is too few to judge. BEB on G₀W₀'s levels is off by 9.7%.", "The rates, and the cross sections away from the peak, aren't checked.", "On 23 measured first photoelectron bands of transition metals' compounds (mostly closed shells), G₀W₀ is off by a mean of 0.25 eV (2.6%) and at most 0.7 eV, which passes the limit of 5% that was set beforehand. Their deeper levels aren't checked.", "On 16 measured polarisabilities (of hydrides, halides, three metallocenes and OsO4), ωB97M-V is off by a mean of 0.31 Å³ (3.6%), which passes the limit of 6% that was set beforehand, as do its trends. It had no case like this one, so this counts as unchecked."], "vertical_ionisation_energy_eV": {"ωB97M-V": 9.19, "PBE0-D3(BJ)": 9.28, "r²SCAN-D4": 9.57, "B2GP-PLYP-D3(BJ)": 9.94}, "Hartree–Fock_orbitals_[binding_eV,kinetic_eV,electrons]": [[11.1, 43.7, 2], [11.4, 38.9, 2], [12.9, 144.3, 2], [13.7, 161.9, 4, "moved to the ionisation energy"], [17.3, 59.0, 6], [17.8, 55.9, 8], [18.4, 53.9, 8], [20.1, 53.7, 2], [22.2, 70.4, 4], [22.6, 71.5, 2], [23.4, 56.2, 2], [41.7, 78.0, 8], [74.8, 104.0, 6], [115.3, 56.5, 2], [310.1, 436.2, 8], [562.6, 794.4, 8]], "BEB_cross_section_Å²": {"10 eV": 0.0739, "12 eV": 0.401, "15 eV": 1.25, "20 eV": 2.99, "30 eV": 7.34, "50 eV": 11.8, "70 eV": 13.5, "100 eV": 14.1, "200 eV": 12.5, "500 eV": 8.06, "1000 eV": 5.1}, "its_peak": {"eV": 100, "Å²": 14.1}, "BEB_rate_coefficient_for_Maxwellian_electrons_m³_per_s": {"kT = 2 eV": {"value": 2.2e-16, "with_the_methods'_highest_and_lowest_ionisation_energies": [1.7e-16, 2.2e-16]}, "kT = 3 eV": {"value": 1.8e-15, "with_the_methods'_highest_and_lowest_ionisation_energies": [1.5e-15, 1.8e-15]}, "kT = 5 eV": {"value": 1.2e-14, "with_the_methods'_highest_and_lowest_ionisation_energies": [1.1e-14, 1.2e-14]}, "kT = 10 eV": {"value": 7.3e-14, "with_the_methods'_highest_and_lowest_ionisation_energies": [7.1e-14, 7.3e-14]}}, "on_G₀W₀'s_levels": {"G₀W₀_levels_[binding_eV,kinetic_eV,electrons,make-up]": [[9.4, 140.1, 4, "72% Fe 3d"], [9.6, 148.8, 2, "78% Fe 3d"], [11.1, 62.3, 4, "48% H 1s, 26% Fe 3d"], [14.9, 60.7, 2, "34% C 2s, 28% O 2p"], [15.3, 71.9, 4, "28% C 2s, 25% Fe 3d"], [16.2, 55.4, 8, "67% O 2p, 29% C 2p"], [16.6, 52.9, 8, "59% O 2p, 34% C 2p"], [17.4, 58.7, 2, "53% O 2p"], [19.3, 71.8, 6, "53% O 2p, 20% O 2s"], [20.0, 50.5, 2, "30% C 2s, 20% O 2p"], [35.3, 79.1, 8, "57% O 2s"], [64.2, 103.6, 6, "98% Fe 3p", "DFT's"], [99.5, 56.2, 2, "94% Fe 3s", "DFT's"], [283.5, 435.4, 8, "99% C 1s", "DFT's"], [525.6, 793.7, 8, "100% O 1s", "DFT's"]], "BEB_cross_section_Å²": {"10 eV": 0.0779, "12 eV": 0.509, "15 eV": 1.36, "20 eV": 3.93, "30 eV": 8.96, "50 eV": 13.9, "70 eV": 15.7, "100 eV": 16.2, "200 eV": 14.2, "500 eV": 9.14, "1000 eV": 5.75}, "its_peak": {"eV": 98, "Å²": 16.2}, "BEB_rate_coefficient_for_Maxwellian_electrons_m³_per_s": {"kT = 2 eV": 2.6e-16, "kT = 3 eV": 2.2e-15, "kT = 5 eV": 1.5e-14, "kT = 10 eV": 8.9e-14}, "agreement": "Its first level, at 9.34 eV, is 2% above ωB97M-V's vertical ionisation energy. Its peak is 15% above that on Hartree–Fock's levels, and its rate at kT = 3 eV is 22% above theirs."}, "in_ωB97M-V": {"dipole_moment_D": 0.75, "mean_polarisability_Å³": 12.9}, "atoms_in_ωB97X-D3(BJ)_Å": "Fe 0.000 0.000 0.000; H 0.788 -0.746 -1.048; H 1.016 1.089 -0.242; C -0.777 1.095 1.230; O -1.229 1.808 1.987; C 1.361 -0.607 0.998; O 2.281 -0.966 1.557; C -1.095 -1.451 0.109; O -1.752 -2.374 0.143; C -0.675 0.738 -1.490; O -1.012 1.207 -2.466", "run_times": ["ωB97X-D3(BJ) relaxations of a neutral species, with its vibrations, and its single points in four functionals and with spin–orbit coupling, and its ions at that structure, its Hartree–Fock orbitals and its dipole in small fields, in PySCF (11 atoms): 1,722 s on 8 vCPUs (AMD EPYC).", "ωB97X-D3(BJ) single points of a neutral and its cation, with the neutral's Hartree–Fock orbitals and G0W0 levels, in PySCF (11 atoms): 161 s on 8 vCPUs (Intel Xeon)."]}